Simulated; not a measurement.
{"formula": "Rb3Au3As2", "space_group": "R-3m", "property": "orbital make-up of the electronic states", "method": {"name": "r²SCAN+rVV10, with Löwdin's projections of the states", "program": "our DFT code", "known_error": "In our tests on 61 crystals, our DFT code and VASP agreed within 0.05 eV on a centre and 1 point on a share nine times in ten, but another choice of orbitals often changes a share by 10 to 60% of itself, and typically moves a centre by 0.1 eV, or by 0.3 for an early metal's d and 0.7 for a metal's p."}, "notes": ["Our DFT code projects the states on free atoms' orbitals, made orthogonal by Löwdin's method, and our own script averages over energy, so counts and shares are approximate.", "A shell's centre is the mean energy of the middle 80% of its filled states, over all its element's atoms, and its marks are the means around their 10% and 90% points. Its count includes its share of the bonds, so a formally empty shell has one too.", "Energies are from the valence-band top, and states are counted down to −12 eV, or −17 for Rb 4p, As 4s and As 4p. A shell may have gaps between its marks, so its centre is a mean and needn't be a level. Weight in a distant band can pull a mark far out, and the centre too.", "The shares of the highest filled and the lowest empty state are means over any states that are degenerate with them. Those within 0.3 eV can differ, since a flatter band nearby can outweigh that state.", "These states are calculated without spin–orbit coupling, which would split Au 5d and Rb 4p.", "The remaining notes are on the crystal's structure and ground state.", "The gap in r²SCAN+rVV10 is typically 20 to 30% too narrow, by our tests.", "With spin–orbit coupling a gap in r²SCAN+rVV10 is usually too narrow, so it needn't be nearer the real one than the gap without."], "caution": "Some of these results are doubtful; see the notes after them.", "structure": {"cell": {"a": 6.266, "c": 20.596}, "sites": [["Rb", "3a", 0, 0, 0], ["Rb", "6c", 0, 0, 0.4149], ["Au", "9d", 0.5, 0, 0.5], ["As", "6c", 0, 0, 0.2506]], "relaxed_in": "r²SCAN+rVV10", "starting_structure": "a calculated one, made by putting other elements into a structure from the Materials Project or the Crystallography Open Database and relaxing it with the learned potential PET-OMat"}, "values": {"filled_shells": {"Rb 4p": {"electrons_per_atom": 6.0, "centre_eV": -11.79, "lower_mark_eV": -12.2, "upper_mark_eV": -11.3}, "Au 5d": {"electrons_per_atom": 9.7, "centre_eV": -3.55, "lower_mark_eV": -4.8, "upper_mark_eV": -2.2}, "As 4s": {"electrons_per_atom": 1.7, "centre_eV": -10.06, "lower_mark_eV": -11.5, "upper_mark_eV": -4.7}, "As 4p": {"electrons_per_atom": 4.2, "centre_eV": -1.91, "lower_mark_eV": -5.0, "upper_mark_eV": -0.3}}, "shares_within_0.3_eV_of_the_valence_band_top_percent": {"As 4p": 65, "Au 5d": 23, "the rest": 12}, "shares_within_0.3_eV_of_the_conduction_band_bottom_percent": {"As 4p": 10, "As 4s": 3, "Au 5d": 1, "the rest": 85}, "shares_of_the_highest_filled_state_percent": {"As 4p": 79, "Au 5d": 16, "the rest": 5}, "shares_of_the_lowest_empty_state_percent": {"As 4p": 17, "As 4s": 4, "the rest": 79}}, "ground_state": {"method": "r²SCAN+rVV10", "program": "our DFT code", "energy_above_hull_meV_per_atom": 0, "magnetic_order": "none"}, "notes_on_the_results": {"notes": ["The highest energy at which Rb 4p holds most of the states is −11.38 eV, and the next band begins 0.05 eV above that.", "The rest of the states lies in shells that aren't named, such as most elements' outer s, or in no orbital, as between the atoms. At the conduction-band bottom it is so large that the named shells are a poor description. Most metals' empty p shells aren't projected on, so their neighbours' counts and shares take in part of that weight."]}, "run_times": {"this_property": ["Our DFT code, r²SCAN+rVV10 single point with density of states (8 atoms, 5×5×5 k-mesh, 11×11×11 k-mesh for the density of states): 12 s on 16 vCPUs (AMD EPYC)."]}}